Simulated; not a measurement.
{"formula": "Cs2YNpO6", "space_group": "R-3m", "property": "electric field gradients and quadrupole couplings", "method": {"name": "r²SCAN", "program": "dft", "known_error": "In our tests on 74 crystals, 83 quadrupole couplings of various elements lay typically 10% from the measured ones, and within 25% four times in five, though small ones can be far off."}, "notes": ["The gradients are for atoms at rest. Vzz is the tensor's principal value of largest size. A coupling is the size of eQVzz/h, for the isotope's tabulated quadrupole moment Q (Stone, IAEA, INDC(NDS)-0833, 2021). A site's number counts its element's sites in the structure's order.", "Spin–orbit coupling is left out, which can move the gradients at and beside Np. In our tests it moved some heavy elements' by next to nothing, and Bi's in Bi₂Se₃ by over half.", "The remaining notes are on the crystal's structure and ground state.", "The ground state's two gaps alone don't show whether spin–orbit coupling has inverted the bands.", "Where empty 5f levels set the gap, that in r²SCAN can be far narrower than a hybrid functional's, and we haven't tested it against measurement.", "With spin–orbit coupling a gap in r²SCAN is usually too narrow, unless the bands are inverted, so it needn't be nearer the real one than the gap without."], "values": {"sites": {"Cs1": {"Vzz_1e21_V_per_m2": 2.3, "asymmetry": 0.0, "isotope": "133Cs", "quadrupole_coupling_size_MHz": 0.191, "highest_NQR_line_MHz": 0.041}, "Cs2": {"Vzz_1e21_V_per_m2": 1.19, "asymmetry": 0.0, "isotope": "133Cs", "quadrupole_coupling_size_MHz": 0.099, "highest_NQR_line_MHz": 0.021}, "Y": {"Vzz_1e21_V_per_m2": -0.24, "asymmetry": 0.0}, "Np1": {"Vzz_1e21_V_per_m2": null}, "Np2": {"Vzz_1e21_V_per_m2": null}, "O1": {"Vzz_1e21_V_per_m2": 3.12, "asymmetry": 0.21, "Vzz_axis": "towards a neighbouring Np", "isotope": "17O", "quadrupole_coupling_size_MHz": 1.93, "highest_NQR_line_MHz": 0.574}, "O2": {"Vzz_1e21_V_per_m2": 3.29, "asymmetry": 0.16, "Vzz_axis": "along its bonds to Np and Y", "isotope": "17O", "quadrupole_coupling_size_MHz": 2.04, "highest_NQR_line_MHz": 0.608}}}, "structure": {"cell": {"a": 6.431, "c": 31.105}, "sites": [["Cs", "6c", 0, 0, 0.1311], ["Cs", "6c", 0, 0, 0.2758], ["Y", "6c", 0, 0, 0.4006], ["Np", "3a", 0, 0, 0], ["Np", "3b", 0, 0, 0.5], ["O", "18h", 0.1367, 0.8633, 0.4576], ["O", "18h", 0.1512, 0.8488, 0.0365]], "relaxed_in": "r²SCAN", "starting_structure": "a calculated one from the Alexandria database"}, "ground_state": {"method": "r²SCAN", "program": "dft", "energy_above_hull_meV_per_atom": 88, "magnetic_order": "none"}, "notes_on_the_results": {"notes": ["In 10²¹ V/m², Vzz comes out as +13.4 (asymmetry 0.00) at Np1 and −57.7 (asymmetry 0.00) at Np2. That isn't given as a value, since the f shell may be partly filled, and this calculation can't be relied on for which of its orbitals are filled.", "By Löwdin's projections, O1's p orbital along the axis of Vzz holds 1.49 electrons, and the two across it 1.62 each on average; O2's p orbital along the axis of Vzz holds 1.50 electrons, and the two across it 1.63 each on average. These counts move charge from anions to cations, so they compare only between sites with like neighbours, and to about 0.03 electron. In our tests an imbalance of under 0.2 electron followed the gradient poorly."]}, "run_times": {"this_property": ["r²SCAN single point with electric field gradients (20 atoms, 108 k-points): 27 s on 4 vCPUs (Intel Xeon).", "r²SCAN single point (20 atoms, 108 k-points): 29 s on 4 vCPUs (Intel Xeon).", "Together these used 3.7 vCPU-minutes."]}}